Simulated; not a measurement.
{"formula": "Zr6Co7Al16", "space_group": "Fm-3m", "property": "surface energy and work function", "of": {"face": "(1 1 0)", "terminations": ["Zr2Co3Al8, with 2 Al at 1.41 Å beneath it as cut", "2 Al, with 2 Zr at 0.28 Å beneath it as cut"]}, "method": {"name": "r²SCAN on a slab", "program": "dft", "known_error": "In our r²SCAN tests on four faces of Fe and Ni, work functions were 0.25 to 1.0 eV too low, and Fe's mean surface energy matched measurement; other magnets' are untested."}, "notes": ["The slab was started in the crystal's magnetic order, and no other was tried at the face.", "The surface stress is rough: in our test on one face of a metal, it went from 0.8 to 1.9 N/m with the mesh and the thickness.", "The moments are sizes, for each element's outermost atoms, however deep those lie. Each is within a sphere whose radius is about 0.4 of its atom's shortest bond, so a change in that bond at the face changes the value by that alone.", "The cut breaks 17.7 Al–Al (2.71 to 2.84 Å), 13.7 Co–Al (2.45 to 2.65 Å), 11.8 Zr–Al (2.86 to 2.97 Å), 7.9 Zr–Co (3.06 Å) and 5.9 Zr–Zr (3.38 Å) bonds per nm², for the two new faces together.", "The slab's two sides differ, so its energy and stress are their means, and any pair of numbers is in the order of the terminations.", "The slab is bare and stoichiometric. A learned potential (PET-OMat) chose its cut and starting positions, from which r²SCAN relaxed it, with its middle held. A reconstruction may have been missed, and no other thickness was tried.", "The remaining notes are on the crystal's structure and ground state.", "r²SCAN puts the magnetic metals Cr, Fe and Co too low in energy beside many of their compounds, so one that has been made can seem unstable, most of all where that element is among its competing phases.", "r²SCAN can give a metal moments that are too large, or that the real one lacks, and can choose the wrong order."], "structure": {"cell": {"a": 12.005}, "sites": [["Zr", "24e", 0.3009, 0, 0], ["Co", "4a", 0, 0, 0], ["Co", "24d", 0, 0.25, 0.25], ["Al", "32f", 0.1184, 0.1184, 0.1184], ["Al", "32f", 0.3332, 0.3332, 0.3332]], "relaxed_in": "r²SCAN", "starting_structure": "a calculated one from the Materials Project", "slab": {"atoms": 87, "thickness_A": 12.7, "surface_cell": {"a": 8.49, "b": 12.0, "gamma": 90.0}}}, "values": {"mean_surface_energy_J_per_m2": 2.01, "work_function_eV": [4.37, 4.1], "mean_tensile_surface_stress_averaged_over_directions_N_per_m": 2.0, "outer_atoms_move_out_from_slab_middle_A": [{"Co": {"least": -0.29, "greatest": -0.1}, "Zr": -0.09, "Al": {"least": -0.03, "greatest": 0.12}}, {"Al": 0.07}], "moment_within_spheres_of_topmost_atoms_μB": [{"Co": {"least": 0.91, "greatest": 1.29}}, {"Co": 1.01}], "their_moment_within_spheres_in_the_crystal_μB": [{"Co": 0.79}, {"Co": 0.84}]}, "ground_state": {"method": "r²SCAN", "program": "dft", "energy_above_hull_meV_per_atom": 4, "magnetic_order": "ferrimagnetic"}, "run_times": {"this_property": ["The learned potential PET-OMat, first guess at the structure, which DFT may not use (29 atoms): 13 s on 4 vCPUs (Intel Xeon).", "The learned potential PET-OMat, screening and relaxations of candidate slabs, 4 runs: from 59 s (at most 96 atoms, 1 face) to 2.3 min (at most 96 atoms, 4 faces) on 16 vCPUs, summing to 5.9 min.", "r²SCAN relaxation in a fixed cell, 3 runs (spin-polarised, cell with vacuum, 5 steps): from 1.8 min (58 atoms, 25 k-points) to 3.6 min (87 atoms, 15 k-points) on 16 vCPUs (AMD EPYC), summing to 7.8 min.", "r²SCAN single point, 6 runs (spin-polarised): from 95 s (58 atoms, 49 k-points, cell with vacuum) to 4.4 min (87 atoms, 35 k-points, cell with vacuum) on 16 vCPUs (AMD EPYC), summing to 16 min.", "Together these used 8.1 vCPU-hours.", "These runs were for 3 cuts of its faces together."]}}